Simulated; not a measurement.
{"step": "H2* → 2 H*", "covered_by": "N(CH3)2*, 4 in the cell, or 3.7 a nm²", "face": "RuAl(100)", "about": "Part of a network of reactions for the thermal atomic layer deposition of RuAl on itself. The slab was cut from the crystal at rev-vdW-DF2's lattice (a = 2.993 Å), and is 8.8 Å thick, with its lowest 57% of atoms held and Al outermost. In rev-vdW-DF2 it had the lowest surface energy of 8 endings of 5 low-index faces that aren't polar, each in its smallest cell, at chemical potentials midway between those of the film's equilibria with its two neighbouring solids. In rev-vdW-DF2's tests of this slab with Cl, CO and an adatom, a finer k-mesh than the energies' moved an energy of adsorption by up to 0.02 eV (0.9%), a wider cell (where the site was the same) by 0.02 eV (0.9%), and more held layers by 0.02 eV (1.2%), where the percentages are of those energies' mean size.", "method": "Plane-wave PAW DFT in our DFT code. rev-vdW-DF2 made the structures and vibrations, from starts that learned potentials proposed, and r²SCAN+rVV10, optB88-vdW and RPBE are single points on those structures. optB88-vdW is close kin to rev-vdW-DF2, so their agreement shows little. RPBE has no dispersion, so it binds large fragments too weakly, to the slab and to each other. A star marks what is adsorbed. Energies are electronic, with no zero-point energy unless they say so. PET-MAD ran with D3 dispersion. The slab is Al48Ru36, with its lowest 48 atoms held, in a cell of 1.07 nm² by 25 Å, with a dipole correction. Its k-mesh is 2×2 shifted for structures and 3×3 for energies, which are extrapolated from a Gaussian smearing of 0.2 eV. Each energy had a search for lower electronic states. rev-vdW-DF2's also tested for a magnet, and the other methods have spin only where it found one. In a bond or a structure the slab's atoms are marked (s) and the layer's (l), and z is from the slab's highest atom under the layer alone. Atoms count as bonded within 1.22 times the sum of their covalent radii plus 0.1 Å, and hollows of different stacking aren't told apart. Wavenumbers are with the slab held still, so by the reduced mass the stretch of a bond to one of its atoms is too low, by up to about half where that atom is much the lighter. The layer is held still too, so the stretch of a heavy atom's bond to one of its light atoms can be several times too low. The layer's copies are spectators, and whatever the equation names is added to them. Every structure has that same count, which stay whole on the slab but are arranged anew, and its energy is taken against the layer alone, as its own search arranged it, which needn't be the lowest way. What is added can squeeze the spectators into the rest of a small cell, which can cost more than on a wide face at this coverage. Only a metal atom that is added, bare or in a complex, may bond to spectators, and not if one of its ligands is their like. Any other bond to one counts as another species, and so as another step. Whether such a layer would form, or last at a process's temperature, isn't tested here. Each reactant and product is at its lowest found, in a cell of its own with the whole layer. But H2* was sought by landing the free molecule, so a lower form may lie behind a barrier. A path may pass through such a form, and the values still count from the given one.", "the_layer_alone_in_rev-vdW-DF2": {"copies_by_their_bonds": {"N to 2 Al": 3, "N to 1 Al": 1}}, "search": "The learned potential PET-MAD began 18 scans and 40 guesses with the bonds half made, tried tops in 112 further arrangements of the spectators, and refined the lowest. DFT tried 3 of its lowest paths, and a lower one may exist. Moves between sites, of the spectators too, are taken to be faster than the step.", "known_errors": ["Against 15 barriers of small molecules on Ru, Rh, Ir and NiAl, derived from measurements (three are those of functionals that match molecular beams, one of them RPBE), the mean absolute error was 0.41 eV (46% of the mean size) in rev-vdW-DF2, 0.50 (55%) in r²SCAN+rVV10, 0.35 (39%) in optB88-vdW and 0.16 (18%) in RPBE. On average rev-vdW-DF2 put the 7 from the gas 0.56 eV (77%) too low, the 5 splittings on the surface 0.29 eV (31%) too low and the 3 recombinations 0.28 eV (22%) too high. In rev-vdW-DF2, 29 differences between them of over 0.2 eV (0.87 on average) were 58% off, and 86% had the right sign. So rev-vdW-DF2 missed our pass mark (0.2 eV and 25%, with differences under 50% off and 85% right in sign). RPBE met it. Trends between faces are barely tested. No measured case had a halogen, a precursor or a large ligand, or was on Mo or a silicide.", "That check is of clean faces. Among spectators only two values were checked, water's binding among O on Ru and CO's barrier to burning among O on Rh (with 0.44 of a layer, against the measured 0.5), and the mean absolute error was 0.18 eV (20% of the mean size) in rev-vdW-DF2, 0.33 (37%) in r²SCAN+rVV10, 0.18 (21%) in optB88-vdW and 0.27 (30%) in RPBE. These are too few for a pass.", "A lower arrangement may exist. A fragment that is no step's reactant has seldom had such a start.", "Of 161 random states and tops on covered faces, a search twice as long from another seed found one lower by over 0.1 eV for 29 (18%), by 1.12 eV at most, and only a higher one for 25. It found one for 1 of the 2 that had none.", "In 14 random cases with no spin in the narrower cells, VASP's r²SCAN+rVV10 gave the saddles' heights over their two ends within 0.008 eV of this program's on average (1.0% of their mean size), and 0.04 eV at worst."], "outcome": "The top is a saddle that was converged on DFT's forces, with a negative curvature along its mode. DFT relaxations from its two sides gave the structures before and after it. Those could stop at 0.05 eV/Å, so either may be a shelf and no true minimum.", "top_above_the_reactants_eV": {"covered": {"rev-vdW-DF2": 0.92, "r²SCAN+rVV10": 0.88, "optB88-vdW": 0.98, "RPBE": 1.11, "range": "0.23 eV, 24% of their mean size (0.10 eV without RPBE)"}, "clean": {"rev-vdW-DF2": 0.86, "r²SCAN+rVV10": 0.84, "optB88-vdW": 0.91, "RPBE": 0.98}}, "top_above_the_free_molecule_eV": {"covered": {"rev-vdW-DF2": 0.86, "r²SCAN+rVV10": 0.83, "optB88-vdW": 0.9, "RPBE": 1.14, "range": "0.31 eV, 33% of their mean size (0.07 eV without RPBE)", "signs": "agree"}, "clean": {"rev-vdW-DF2": 0.81, "r²SCAN+rVV10": 0.8, "optB88-vdW": 0.86, "RPBE": 0.98}}, "top_above_the_products_eV": {"covered": {"rev-vdW-DF2": 1.31, "r²SCAN+rVV10": 1.54, "optB88-vdW": 1.26, "RPBE": 1.25, "range": "0.29 eV, 22% of their mean size (0.28 eV without RPBE)"}, "clean": {"rev-vdW-DF2": 1.19, "r²SCAN+rVV10": 1.0, "optB88-vdW": 1.35, "RPBE": 1.31}}, "reaction_energy_eV": {"covered": {"rev-vdW-DF2": -0.39, "r²SCAN+rVV10": -0.66, "optB88-vdW": -0.28, "RPBE": -0.14, "range": "0.52 eV, 141% of their mean size (0.38 eV without RPBE)", "signs": "agree"}, "clean": {"rev-vdW-DF2": -0.34, "r²SCAN+rVV10": -0.15, "optB88-vdW": -0.44, "RPBE": -0.33}}, "rise_of_the_top_from_the_clean_face_eV": {"rev-vdW-DF2": 0.06, "r²SCAN+rVV10": 0.03, "optB88-vdW": 0.05, "RPBE": 0.15, "range": "0.12 eV, of values near zero (0.03 eV without RPBE)", "signs": "too near zero to tell"}, "rates": {"about": "By transition-state theory, at kT/h over the highest in free energy of the top and the two sides, with no tunnelling, diffusion or count of equivalent paths. Where two fragments meet, a constant is per site, and is to be multiplied by both coverages. The adsorbate's atoms vibrate harmonically on a rigid slab, with imaginary modes and those under 50 cm⁻¹ raised to that, which understates the entropy of what is loosely bound. They leave out the layer's own vibrations and the entropy of its arrangements.", "°C": [200, 300, 400], "forward": {"rev-vdW-DF2_zero_point_change_to_the_top_eV": -0.01, "rev-vdW-DF2_prefactor_over_the_top_at_300_°C_per_s": "1.0e+10", "log10_rate_constant_per_s": {"rev-vdW-DF2": [0.5, 2.0, 3.1], "r²SCAN+rVV10": [0.9, 2.4, 3.4], "optB88-vdW": [-0.2, 1.5, 2.6], "RPBE": [-1.6, 0.3, 1.6], "range": [2.5, 2.1, 1.8], "range_without_RPBE": [1.1, 0.9, 0.8]}}, "backward": {"rev-vdW-DF2_zero_point_change_to_the_top_eV": -0.02, "rev-vdW-DF2_prefactor_over_the_top_at_300_°C_per_s": "4.1e+12", "log10_rate_constant_per_s": {"rev-vdW-DF2": [-1.1, 1.3, 3.0], "r²SCAN+rVV10": [-3.5, -0.7, 1.3], "optB88-vdW": [-0.6, 1.7, 3.4], "RPBE": [-0.5, 1.8, 3.4], "range": [3.0, 2.5, 2.1], "range_without_RPBE": [2.9, 2.4, 2.1]}}, "from_the_gas": {"about": "Of an ideal gas that is trapped at every collision, and then either leaves or takes this step, on 15 sites a nm². It assumes a free way to where the path begins, which may be a ready hole in the layer, so the real chance may be orders of magnitude lower.", "collisions_per_site_and_s_at_10_Pa": [57000.0, 52000.0, 48000.0], "log10_chance_per_collision_if_the_way_in_is_free": {"rev-vdW-DF2": [-11.0, -9.4, -8.3], "r²SCAN+rVV10": [-10.6, -9.1, -8.0], "optB88-vdW": [-11.4, -9.7, -8.6], "RPBE": [-13.9, -11.8, -10.3], "range": [3.3, 2.7, 2.3], "range_without_RPBE": [0.8, 0.6, 0.6]}}}, "in_rev-vdW-DF2": {"apart": {"H2*": "it lies clear of the slab", "H*": "H to 1 Ru"}, "along_the_path": {"before": {"eV_against_the_top_on_the_structures_mesh": -0.88, "parting_H1–H2_Å": 0.75, "bonded": "it lies clear of the slab"}, "top": {"eV_against_the_top_on_the_structures_mesh": 0.0, "parting_H1–H2_Å": 1.06, "bonded": "H to 1 Al (×2)"}, "after": {"eV_against_the_top_on_the_structures_mesh": -1.0, "parting_H1–H2_Å": 2.44, "bonded": "H to 1 Ru; H to 1 Al"}}, "at_the_top": {"bonds_to_the_slab_Å": {"H1–Al(s)": [1.83], "H2–Al(s)": [1.77]}, "bader_charge_e": -0.55, "bader_charges_e": {"H1": -0.1, "H2": -0.44}, "work_function_eV": {"the_layer_alone": 3.11, "with_it": 3.18}, "wavenumbers_cm-1": "1189i 477 649 865 1246 1430", "to_the_nearest_spectators_Å": ["H2–H(l) 2.34", "H2–H(l) 2.36", "H2–H(l) 3.02"], "structure_Å": "H1 0.00 0.00 0.70; H2 -0.81 -0.24 1.34; Al(s) -1.49 -0.40 -0.29; H(l) -2.43 1.40 1.75; H(l) -3.11 -0.36 1.85; H(l) -0.50 -2.70 3.06"}}, "notes_on_the_results": {"doubts": ["The top is taken against the reactant's rearranged layer too."]}, "run_times": ["a search for a fragment's layers with the learned potential PET-MAD (156 atoms): 3,946 s on 16 vCPUs (AMD EPYC).", "anneals by molecular dynamics, and relaxations with a learned potential, and not DFT (120 atoms): 112 s on one shared H100.", "relaxations with a learned potential, and not DFT (120 atoms): 2 s on one shared H100.", "rev-vdW-DF2 relaxation of a slab in our DFT code, 5 runs (120 atoms): 105 to 157 s each on 16 vCPUs (AMD EPYC, Intel Xeon).", "rev-vdW-DF2 single point on a slab in our DFT code, with a search for lower electronic states, 5 runs (120 to 122 atoms): 21 to 498 s each on 16 vCPUs (AMD EPYC, Intel Xeon).", "a search for a fragment's poses with the learned potential PET-MAD (86 atoms): 145 s on 16 vCPUs (AMD EPYC).", "a search for a step's saddles with the learned potential PET-MAD, 2 runs (86 to 122 atoms): 714 to 2,220 s each on 16 vCPUs (AMD EPYC, Intel Xeon).", "a search for a fragment's poses among spectators with the learned potential PET-MAD (122 atoms): 625 s on 16 vCPUs (AMD EPYC).", "rev-vdW-DF2 search for a saddle and its ends in our DFT code, with the learned potential PET-MAD choosing the steps (122 atoms): 666 s on 16 vCPUs (AMD EPYC).", "r²SCAN+rVV10 single point on a slab in our DFT code, with a search for lower electronic states, 3 runs (120 to 122 atoms): 152 to 232 s each on 16 vCPUs (AMD EPYC, Intel Xeon).", "optB88-vdW single point on a slab in our DFT code, with a search for lower electronic states, 3 runs (120 to 122 atoms): 37 to 53 s each on 16 vCPUs (AMD EPYC, Intel Xeon).", "RPBE single point on a slab in our DFT code, with a search for lower electronic states, 3 runs (120 to 122 atoms): 31 to 54 s each on 16 vCPUs (AMD EPYC, Intel Xeon).", "rev-vdW-DF2 force constants of an adsorbate by finite differences in our DFT code (122 atoms): 208 s on 16 vCPUs (Intel Xeon)."]}